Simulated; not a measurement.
{"formula": "Pb2PoI2", "space_group": "R-3m", "property": "relaxed structure and formation energy", "method": {"name": "r²SCAN+rVV10", "program": "dft", "known_error": "On layered crystals in our tests, it missed measured formation enthalpies by 0.08 eV per atom and volumes by 1.9% on average."}, "notes": ["A learned potential took the relaxation's first steps, and DFT finished it. No distortion of lower symmetry was looked for, except any that an order of spins or orbitals brings, so the crystal may be unstable against one.", "The values with spin–orbit coupling rest on a further run, with no atom moved. All the others leave it out. In our tests on four compounds of Pb, formation energies lay 0.12 eV per atom below measured enthalpies on average without the coupling, and 0.03 below with it.", "The hull is built from a list of measured and predicted phases of these elements, in the same method. Most of those were relaxed by a learned potential and then loosely by DFT, which in a few left the potential's cell as it was.", "Without spin–orbit coupling, which lowers free atoms of Tl, Pb, Bi and Po, the cohesive energy is too high.", "The density takes Po's mass number as 209.", "Our list of phases has no other structure of this formula, so none was compared.", "Nearly all the compounds of Po from which the hull is built are copies of like elements' compounds, so a missing competing phase is likelier than usual.", "Polonium has no stable isotope, so this crystal is radioactive.", "Its two gaps alone don't show whether spin–orbit coupling has inverted the bands.", "Without spin–orbit coupling, the gap in r²SCAN+rVV10 of a compound of Pb, Bi or Po can be far wider than the real one, as it is in PbTe and Bi₂Te₃.", "With spin–orbit coupling a gap in r²SCAN+rVV10 is usually too narrow, unless the bands are inverted, so it needn't be nearer the real one than the gap without."], "structure": {"cell": {"a": 4.622, "c": 32.485}, "sites": [["Pb", "6c", 0, 0, 0.3934], ["Po", "3a", 0, 0, 0], ["I", "6c", 0, 0, 0.2164]], "relaxed_in": "r²SCAN+rVV10", "before_relaxation": {"source": "a guess, made by putting other elements into another crystal's structure, with its cell estimated from like compounds, by learned potentials and a fit to DFT's volumes", "space_group": "R-3m", "cell": {"a": 4.675, "c": 34.171}, "sites": [["Pb", "6c", 0, 0, 0.3913], ["Po", "3a", 0, 0, 0], ["I", "6c", 0, 0, 0.2214]]}}, "values": {"formation_energy_eV_per_atom": -0.556, "energy_above_hull_meV_per_atom": 17, "cohesive_energy_eV_per_atom": 2.87, "band_gap_eV": 1.52, "gap_is_direct": true, "least_direct_gap_eV": 1.52, "density_g_per_cm3": 7.27, "volume_Å3_per_atom": 40.07, "magnetic_order": "none", "formation_energy_with_spin_orbit_eV_per_atom": -0.447, "band_gap_with_spin_orbit_eV": 0.43, "least_direct_gap_with_spin_orbit_eV": 0.43, "dimensions_of_bonding": 2, "is_polar": false, "nearest_neighbours_Å": {"Pb–I": 3.24, "Pb–Po": 3.31}, "neighbours": {"Pb": "3 I at 3.24 Å and 3 Po at 3.31 Å", "Po": "6 Pb at 3.31 Å [octahedron]", "I": "3 Pb at 3.24 Å"}, "lowest_mixture_of_other_formulas": [{"formula": "PbI2", "space_group": "P6_3mc", "share_of_atoms": 0.6, "formation_energy_eV_per_atom": -0.732, "structure_is_from": "the Materials Project"}, {"formula": "PbPo", "space_group": "Fm-3m", "share_of_atoms": 0.4, "formation_energy_eV_per_atom": -0.334}], "energy_above_that_mixture_meV_per_atom": 17}, "notes_on_the_results": {"notes": ["Through its 3 I, Pb shares corners with 6 Pb (Pb–I–Pb 91°). That count leaves out Po.", "The strongest bonds, judged by their lengths, form layers, and the shortest contact between those is I–I at 4.19 Å.", "The formation energy is relative to fcc Pb, simple cubic Po and solid I₂.", "The relaxed crystal is itself among the listed phases, one built by analogy with a form of Pb₂TeI₂.", "No moments survive from a start with parallel spins.", "The band gap is direct, at Γ."]}, "run_times": {"relaxation_and_ground_state": ["The learned potential PET-MAD, first guess at the structure, which DFT may not use (5 atoms): 11 s on 4 vCPUs (AMD EPYC).", "r²SCAN+rVV10 single point, 2 runs (5 atoms, 49 k-points): 15 s and 29 s (spin-polarised) on 4 vCPUs (Intel Xeon).", "r²SCAN+rVV10 relaxation (5 atoms, 49 k-points, 16 steps): 2.4 min on 4 vCPUs (Intel Xeon).", "r²SCAN+rVV10 relaxation (5 atoms, 242 k-points, 9 steps): 56 s on 16 vCPUs (Intel Xeon).", "r²SCAN+rVV10 single point with band energies, 2 runs (5 atoms, 50 k-points): 17 s (bands at 14 k-points) and 23 s (bands at 56 k-points) on 4 vCPUs (Intel Xeon).", "r²SCAN+rVV10+SOC single point with band energies (5 atoms, 49 k-points, bands at 8 k-points): 63 s on 4 vCPUs (Intel Xeon).", "r²SCAN+rVV10+SOC single point with band energies (5 atoms, 49 k-points, with a search for the band edges over many further k-points): 59 s on 16 vCPUs (Intel Xeon).", "Together these used 51 vCPU-minutes."]}}